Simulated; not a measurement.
{"formula": "Ni2FeTe3", "space_group": "P2_1/m", "property": "relaxed structure and formation energy", "method": {"name": "r²SCAN+rVV10", "program": "dft", "known_error": "On layered crystals in our tests, it missed measured formation enthalpies by 0.08 eV per atom and volumes by 1.9% on average. Its competing phases and elements may have used any of our builds. Put on one zero, their energies agreed within 0.13 meV per atom in nine of ten, but about one magnetic run in fifty ended in another state."}, "notes": ["A learned potential took the relaxation's first steps, and DFT finished it. No distortion of lower symmetry was looked for, except any that an order of spins or orbitals brings, so the crystal may be unstable against one.", "The values with spin–orbit coupling rest on a further run, with no atom moved and the spins started along c. All the others leave it out.", "The hull is built from a list of measured and predicted phases of these elements, in the same method. Most of those were relaxed by a learned potential and then loosely by DFT, which in a few left the potential's cell as it was.", "In our tests the cohesive energies of 22 transition metals missed by 0.4 eV per atom on average, and a compound carries its elements' errors in proportion.", "The states at the Fermi level are averaged over about 0.1 eV.", "A label such as Ni1 counts that element's sites, in the structure's order.", "The formation energy is relative to ferromagnetic fcc Ni, ferromagnetic bcc Fe and trigonal Te.", "Our list of phases has no other structure of this formula, so none was compared.", "r²SCAN+rVV10 can give a metal moments that are too large, or that the real one lacks, and can choose the wrong order."], "structure": {"cell": {"a": 7.379, "b": 3.683, "c": 9.783, "beta": 106.97}, "sites": [["Ni", "2e", 0.0409, 0.25, 0.4277], ["Ni", "2e", 0.604, 0.25, 0.0934], ["Fe", "2e", 0.2071, 0.25, 0.7068], ["Te", "2e", 0.5729, 0.25, 0.8308], ["Te", "2e", 0.7264, 0.25, 0.4929], ["Te", "2e", 0.9553, 0.25, 0.1641]], "relaxed_in": "r²SCAN+rVV10", "before_relaxation": {"source": "a calculated one from the Alexandria database", "space_group": "P2_1/m", "cell": {"a": 7.512, "b": 3.668, "c": 9.881, "beta": 107.27}, "sites": [["Ni", "2e", 0.0424, 0.25, 0.4294], ["Ni", "2e", 0.6024, 0.25, 0.0916], ["Fe", "2e", 0.2124, 0.25, 0.7045], ["Te", "2e", 0.5712, 0.25, 0.828], ["Te", "2e", 0.723, 0.25, 0.4871], ["Te", "2e", 0.9502, 0.25, 0.1668]]}}, "values": {"formation_energy_eV_per_atom": -0.149, "energy_above_hull_meV_per_atom": 54, "cohesive_energy_eV_per_atom": 3.86, "band_gap_eV": 0.0, "states_at_fermi_level_per_eV_per_atom": 0.55, "unenhanced_sommerfeld_coefficient_mJ_per_K2_per_mol_of_atoms": 1.3, "density_g_per_cm3": 7.26, "volume_Å3_per_atom": 21.19, "magnetic_order": "ferromagnetic", "kind_of_order_is_decided_in_this_method": true, "net_moment_μB_per_formula_unit": 2.72, "formation_energy_with_spin_orbit_eV_per_atom": -0.143, "band_gap_with_spin_orbit_eV": 0.0, "states_at_fermi_level_with_spin_orbit_per_eV_per_atom": 0.56, "dimensions_of_bonding": 2, "is_polar": false, "nearest_neighbours_Å": {"Ni–Te": 2.47, "Fe–Te": 2.62}, "neighbours": {"Ni1": "4 Te (1 at 2.47, 2 at 2.48 and 1 at 2.58 Å), 2 Ni at 2.50 Å and 3 Fe (1 at 2.65 and 2 at 2.66 Å) [NiTe₄ tetrahedron, angles 96 to 121°]", "Ni2": "4 Te (1 at 2.48, 2 at 2.49 and 1 at 2.51 Å), 2 Ni at 2.73 Å and 2 Fe at 2.75 Å [NiTe₄ tetrahedron, angles 94 to 121°]", "Fe": "5 Te (1 at 2.62, 2 at 2.70 and 2 at 2.83 Å) and 5 Ni (1 at 2.65, 2 at 2.66 and 2 at 2.75 Å) [1 more Te at 3.55 Å]", "Te1": "3 Ni (2 at 2.49 and 1 at 2.51 Å) and 1 Fe at 2.62 Å", "Te2": "3 Ni (2 at 2.48 and 1 at 2.58 Å) and 2 Fe at 2.83 Å", "Te3": "2 Ni at 2.47 and 2.48 Å and 2 Fe at 2.70 Å"}, "shortest_distances_of_other_pairs_Å": {"Fe–Fe": 3.68}, "lowest_mixture_of_other_formulas": [{"formula": "NiTe2", "space_group": "P-3m1", "share_of_atoms": 0.75, "formation_energy_eV_per_atom": -0.245, "structure_is_from": "the Materials Project"}, {"formula": "FeNi", "space_group": "P4/mmm", "share_of_atoms": 0.143, "formation_energy_eV_per_atom": -0.105, "structure_is_from": "the Materials Project"}, {"formula": "Fe8Ni", "space_group": "I4/mmm", "share_of_atoms": 0.107, "formation_energy_eV_per_atom": -0.045, "structure_is_from": "Alexandria"}], "energy_above_that_mixture_meV_per_atom": 54}, "notes_on_the_results": {"notes": ["Through its 4 Te, Ni1 shares edges with 2 Ni and 3 Fe, and corners with 3 Ni (Ni–Te–Ni 96 to 103°) and 2 Fe. Through its 4 Te, Ni2 shares edges with 2 Ni and 2 Fe, and corners with 3 Ni (Ni–Te–Ni 95 to 103°) and 1 Fe. Through its 5 Te, Fe shares edges with 5 Ni and 2 Fe, and corners with 3 Ni.", "The strongest bonds, judged by their lengths, form layers, and the shortest contact between those is Te–Te at 3.79 Å."]}, "run_times": {"relaxation_and_ground_state": ["The learned potential PET-OMat, first guess at the structure, which DFT may not use (12 atoms): 9 s on 4 vCPUs (AMD EPYC).", "r²SCAN+rVV10 single point, 2 runs (12 atoms): 18 s (120 k-points, light settings) and 24 s (48 k-points, spin-polarised) on 4 vCPUs (AMD EPYC).", "r²SCAN+rVV10 single point, 17 runs (spin-polarised, light settings): from 10 s (12 atoms, 140 k-points) to 43 s (24 atoms, 72 k-points) on 16 vCPUs, summing to 5.4 min.", "r²SCAN+rVV10 relaxation, 3 runs (spin-polarised): from 34 s (12 atoms, 150 k-points, 8 steps) to 85 s (24 atoms, 168 k-points, 5 steps) on 16 vCPUs (AMD EPYC), summing to 2.7 min.", "r²SCAN+rVV10 single point with band energies (12 atoms, 336 k-points, bands at 261 k-points, spin-polarised): 54 s on 16 vCPUs (AMD EPYC).", "r²SCAN+rVV10 single point with density of states (12 atoms, 72 k-points, 576-point k-mesh for the density of states, spin-polarised): 27 s on 16 vCPUs (AMD EPYC).", "r²SCAN+rVV10+SOC single point with density of states (12 atoms, 72 k-points, 576-point k-mesh for the density of states): 84 s on 16 vCPUs (AMD EPYC).", "Together these used 2.9 vCPU-hours."]}}